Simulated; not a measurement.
{"title": "Selective deposition: Ru(EtCp)₂ [bis(ethylcyclopentadienyl)ruthenium] on a layer of the inhibitor SiMe₃(NMe₂) [(dimethylamino)trimethylsilane] on bare NiSi(010), in the setting Pnma, whose b is the shortest axis", "layer": {"each_molecule_binds_by": "SiMe₃(NMe₂) → SiC₅H₁₄N* + ½ H₂", "molecules_in_the_full_cell": 1, "molecules_per_nm2": 0.9, "note": "The layer is taken as given here, whether or not it would form and last at a process's temperature."}, "notation": "A star marks what is bound to the surface, and an inhibitor's group is written as its formula in square brackets.", "series": [{"series": "Selective deposition: Ru(EtCp)₂ [bis(ethylcyclopentadienyl)ruthenium] on a layer of SiMe₃(NMe₂) [(dimethylamino)trimethylsilane] on each surface", "what_changes": "the surface"}, {"series": "Selective deposition: each precursor on a layer of SiMe₃(NMe₂) [(dimethylamino)trimethylsilane] on bare NiSi(010), in the setting Pnma, whose b is the shortest axis", "what_changes": "the precursor"}, {"series": "Selective deposition: Ru(EtCp)₂ [bis(ethylcyclopentadienyl)ruthenium] on a layer of each inhibitor on bare NiSi(010), in the setting Pnma, whose b is the shortest axis", "what_changes": "the inhibitor"}], "method": {"slab": "The slab was cut from the bulk crystal, with 5 atomic layers. The lowest 2 are held at the bulk's places. Learned potentials proposed the layer's packing. For this record DFT relaxed all but the 32 held atoms of the slab's 101 (Ni₄₀Si₄₁C₅H₁₄N), in a periodic cell of 10.18 by 11.09 Å at 90° (1.13 nm²) that is 27.5 Å high.", "dft": "Plane-wave PAW DFT, with a cutoff of 510 eV (around which the plane waves fade out), a 2×2 mesh of k-points shifted from Γ by 0.5 and 0.5 of a step, Gaussian smearing of 0.2 eV and a dipole correction. Each gas is one molecule in a box, at the same cutoff. Structures were converged on r²SCAN+rVV10's own forces, to 0.05 eV/Å, or at worst 0.1, unless a doubt says otherwise, by our optimiser, in which a learned potential only chooses the next point. Each energy is then a single point with a search for lower electronic states, magnetic ones included. The values in optB88-vdW and rev-vdW-DF2 are such single points on r²SCAN+rVV10's structures, and not those methods' own minima or saddles. The values on a finer k-mesh are single points on the same structures.", "search": "The structures were proposed by the potential PET-MAD (PET-MAD-S 1.6, learned from r²SCAN without spin), with D3(BJ) added. For binding, the whole precursor was dropped on the layer from up to 32 starts, and the lowest were briefly annealed with the layer. A reaction's own start counts as bound too, unless the potential's way in to it has a hump that would hinder it. A lower start behind such a hump is noted, or listed as a reaction if it binds by over 1.8 eV. Each search's energies count from the lowest, in DFT, of a few forms of the layer alone, among them any lower one that it had itself made. These reactions were searched, unless a note says otherwise: the sort that is fastest on the clean face and up to two others, at the roomiest places that the layer leaves, and the likeliest of a few sorts of attack on the inhibitor. For each, the precursor was lowered into the layer from up to 32 starts, held with its bonds half made, and annealed. The lowest structures were climbed to saddles, or scanned along those bonds. Where the top was low, the precursor was also drawn back out by stages, to look for a higher point on its way in. DFT then converged the best path's top and its products, but didn't follow the path between them. A saddle has a negative curvature in DFT along the reacting bonds, and may have soft unstable motions besides. Where none was reached, the top is a structure that springs held, without the springs' energy, which can lie above or below the true saddle. Where the way in has a top too, the values are for the one whose free energy at 500 K is estimated to be higher, and each rate takes whichever is higher by its own method and temperature. Where the best pose bound unusually weakly in DFT, and had disturbed the layer or bonded to it, the precursor was also dropped on the undisturbed layer, and that pose is given if it's clearly lower. A second learned potential also annealed some of the best structures, and its structure is used where DFT found that clearly lower. A lower pose or path, or another reaction altogether, may exist.", "states": "All of these are r²SCAN+rVV10's, unless a key names another method. An atom's number is its place in the cell, and a bonded neighbour is any atom within about 1.3 times the sum of the covalent radii, which at a saddle can be a mere contact. Energies count from the surface before the step, with any arriving gas far away. The dipole is the whole cell's, and is positive where its positive end is on top. The room above a site is the mean distance to the inhibitors' nearest heavy atom from points 1.5, 3 and 4.5 Å above it, each counted up to 6 Å. Positions are those of the precursor and the atoms that hold it, with the vacuum along +z.", "rates": "Rates are by transition-state theory, from each named method's energies on r²SCAN+rVV10's structures, with a value for each temperature. The spread is the range of the methods' logarithms. rev-vdW-DF2 and optB88-vdW are close kin, so their agreement shows little. Gases are ideal, with their translation, rigid rotation, symmetry number and spin. Estimated vibrations come from a rule of ours, which turns a gas's rigid motions into soft vibrations and is fitted to calculated ones, so their prefactors are only typical ones. On 919 calculated states, most of them outside that fit, it misses the free energy's thermal part by 12% on average (about 13-fold in a rate at 280 °C), and by far more with bulky ligands, so it's shifted to match a like calculated state where there is one. For a bulky precursor that is bonded or reacting on an insulator's layer, that shift instead comes from fits of ours to how tightly its structure is held, made on about 4,000 calculated states. With each face left out in turn, they miss those states' thermal part by 5% on average (about threefold in a rate at 250 °C). They're less sure in the most crowded states, and at a top that is no saddle. On a conductor's layer the same fits are used, and are less sure, since they were made on insulators. They're corrected there by half of their mean miss on the clean face, for that precursor or else for others. Every site is taken to cover 0.2 nm², to match the calculated one, to ignore its neighbours and to trap each molecule that strikes it while it's empty. Desorption follows from that by detailed balance. “At once” marks a constant over kT/h, about 10¹³ s⁻¹, where this theory fails and no spread is given. A reaction's rate is how fast an unreacted site is converted for good, if that were its only reaction. A product can fall back until its by-product leaves, or until a further step uses it up, which is assumed to take a second. Only the time that a site spends unreacted is counted, so a rate can exceed that step's. The rate includes the wait for a molecule, so it can't exceed the collisions, and methods that all reach that limit may still differ on the barrier. Tunnelling, other conformers and a weakly bound molecule's free gliding are left out, so the spread isn't the whole error. These are single steps on an ideal face, and not rates of growth."}, "known_errors": ["This method's transition states missed our check against measurements: r²SCAN+rVV10 put 18 of 19, mostly of small molecules on silicon and metals, lower against the gas than experiments do, and was off by 0.38 eV on average (76% of their mean size, or 3.7 decades in a rate at 250 °C), and rev-vdW-DF2 by 0.30 eV (59%). A second check judged r²SCAN+rVV10's mean errors by pass marks that we fixed beforehand. Its measurements are mostly of small molecules, and its desorptions mostly of weakly bound ones, near 200 K. The 55 free-energy barriers to desorption from metals were 22% off, mostly too high, which passes, but is no better than guessing one value for all (rev-vdW-DF2 was 30% off, mostly too low, and misses). Without Au and Ag r²SCAN+rVV10's error is 32%, which would miss. The 31 on bare oxides and graphite were 18% off, which passes (rev-vdW-DF2 was 29% off, and misses). The 20 prefactors of desorption were 1.5 decades off, mostly too high, which only just passes, but is no better than guessing one value for all. The 16 free-energy barriers to a first reaction on metals were 26% off, mostly too low, which misses (rev-vdW-DF2 was 26% off, mostly too low, and misses). The 14 free-energy barriers to a layer's decomposition on metals were 51% off, mostly too high, which misses, and is no better than guessing one value for all (rev-vdW-DF2 was 50% off, and misses). The worst was four times too high, in a perfect layer that left its fragments no free site, and 3 more layers gave no value. The 10 chances that a precursor reacts at a collision were 4.2 decades off, too high in 8, which misses, and is no better than guessing one value for all (rev-vdW-DF2 was 4.0 decades off, too high in 8, and misses). About half of those references are our estimates from the dose that saturates a face, whereas the calculation is for its best site. The 12 chances that H₂ or CH₄ reacts at a collision with a metal were 1.6 decades off, too high in 12, which passes (rev-vdW-DF2 was 1.0 decades off, too high in 10, and passes). The 43 full layers' densities were 27% off, which misses. On metals the outcome was right for 42 of 43 molecules that react on heating, and 18 of 27 that leave whole, which misses. Another 5 of its slowest cases hadn't ended. No rate was checked for a precursor of Mo, Ru or Hf, on a native oxide, or for any precursor on a layer.", "The layer is one packing in a small periodic cell, on an ideal slab, and a missing molecule repeats in every cell. A real layer has a range of gaps, and boundaries and dirt, and can spread aside to make room. A co-reactant can also change it, as by hydrolysing a silane's remaining ligands. So these numbers don't say whether a real film grows. No barrier in a layer has been checked against a measurement.", "Forty cases on layers were searched again, from another seed and with twice the effort. In r²SCAN+rVV10, 76 bound states moved by 0.06 eV on average (5% of the binding), and three were lower by 0.2 to 0.9 eV. 126 reactions' tops moved by 0.15 eV (13% of their mean distance from the gas's level): 12 were lower by 0.2 to 1.3 eV, and 14 higher by 0.2 to 1.0. So the fastest rate at 250 °C moved over a hundredfold on 17 of 75 faces. Both searches share their potentials and their rules for sites, and can miss the same path.", "Outside the rates, energies are electronic ones, extrapolated to no smearing, with no zero-point, thermal or entropy terms and no spin–orbit coupling. They hold for this slab and coverage, and the slab's size wasn't varied for this case.", "These are calculated steps on ideal slabs, and no forecast of whether or where a film grows, even where the methods agree. A rule that we built on such steps called 22 of 50 published cases of selective deposition rightly (44%), where always saying “no selectivity” gets 25.", "The NiSi(010) slab isn't in its lowest form. The values here count from the slab as it was prepared, unless they say otherwise. We didn't test whether a state has taken a lower form."], "on_the_full_layer": {"the_layer_alone": {"room_above_the_roomiest_site_Å": 4.7, "work_function_eV": 3.29, "dipole_e_Å": 1.02}, "binding": {"value": {"quantity": "adsorption energy of the whole precursor, which is negative where it binds", "eV": {"r²SCAN+rVV10": -1.16, "optB88-vdW": -1.43, "rev-vdW-DF2": -1.09, "r²SCAN+rVV10 on a finer k-mesh": -1.17}, "agreement": "The slab's 3 methods with dispersion agree on the sign, and span 0.34 eV, or 29% of r²SCAN+rVV10's value."}, "held_by": "no bond or hydrogen bond, going by distances", "shortest_distances_Å": {"its H to the face's Ni": 2.29}, "height_of_its_Ru_above_the_undisturbed_layer's_highest_heavy_atom_Å": 0.0, "bader_charge_of_the_bound_molecule_e": -0.09}, "reactions": [{"sort": "scission of its Ru–EtCp bond", "equation": "Ru(EtCp)₂ → Ru(EtCp)* + EtCp*"}], "not_searched": ["No further reaction was searched, since in the learned potential the precursor reacts freely with the face itself."], "rates": {"celsius": [150, 250, 350], "gas_pressure_Pa": 10, "log10_collisions_with_a_site_per_second": [4.2, 4.1, 4.1], "the_whole_molecule": {"vibrations": "estimated", "entropy_of_adsorption_J_per_mol_K_at_250_C_and_1_bar": -198, "desorption": {"log10_prefactor_per_second_at_250_C": 18.2, "arrhenius_activation_energy_eV_at_250_C": {"r²SCAN+rVV10": 1.05, "rev-vdW-DF2": 0.98, "optB88-vdW": 1.32}, "log10_rate_constant_per_second": {"r²SCAN+rVV10": [5.7, 8.1, 9.7], "rev-vdW-DF2": [6.5, 8.8, 10.3], "optB88-vdW": [2.5, 5.6, 7.6], "spread": [4.0, 3.2, 2.7]}}, "log10_share_of_sites_taken_if_it_did_not_react": {"r²SCAN+rVV10": [-1.5, -4.0, -5.6], "rev-vdW-DF2": [-2.3, -4.7, -6.2], "optB88-vdW": [0.0, -1.4, -3.5], "spread": [2.3, 3.3, 2.7]}}, "reactions": [{"equation": "Ru(EtCp)₂ → Ru(EtCp)* + EtCp*"}]}}, "notes_on_the_results": {"doubts": ["This five-layer slab takes a (1×2) distortion of up to 0.5 Å, which is calculated and not a measured one, and an adsorbate can change it."]}, "run_times": ["annealing of the layer with the learned potential PET-MAD and D3(BJ) (101 atoms): 206 s on 16 vCPUs (AMD EPYC).", "search for the precursor's poses on the layer with the learned potential PET-MAD and D3(BJ) (134 atoms): 858 s on 16 vCPUs (AMD EPYC).", "search for the precursor's reaction in the layer with the learned potential PET-MAD and D3(BJ) (134 atoms): 3,304 s on 16 vCPUs (AMD EPYC).", "r²SCAN+rVV10 relaxation of a molecule in the DFT code, with the learned potential PET-MAD choosing the steps (33 atoms): 253 s on 16 vCPUs (AMD EPYC).", "r²SCAN+rVV10 single point of a molecule in the DFT code, with a search for lower electronic states, 2 runs (33 atoms): 33 to 35 s each on 16 vCPUs (AMD EPYC).", "r²SCAN+rVV10 relaxation, with the learned potential PET-MAD choosing the steps, 7 runs (101 to 134 atoms): 54 to 604 s each on 16 vCPUs (AMD EPYC, Intel Xeon).", "anneals by molecular dynamics, and relaxations with a learned potential, and not DFT, 2 runs (134 atoms): 159 to 161 s each on one shared H100.", "r²SCAN+rVV10 single point, with a search for lower electronic states, 8 runs (101 to 134 atoms): 592 to 2,718 s each on 16 vCPUs (AMD EPYC, Intel Xeon).", "r²SCAN+rVV10 search for a saddle in the DFT code, with the learned potential PET-MAD choosing the steps (134 atoms): 1,900 s on 16 vCPUs (Intel Xeon).", "rev-vdW-DF2 single point, with a search for lower electronic states, 4 runs (101 to 134 atoms): 219 to 950 s each on 16 vCPUs (AMD EPYC, Intel Xeon).", "optB88-vdW single point, with a search for lower electronic states, 4 runs (101 to 134 atoms): 240 to 877 s each on 16 vCPUs (AMD EPYC, Intel Xeon).", "rev-vdW-DF2 single point of a molecule in the DFT code, with a search for lower electronic states (33 atoms): 31 s on 16 vCPUs (Intel Xeon).", "optB88-vdW single point of a molecule in the DFT code, with a search for lower electronic states (33 atoms): 23 s on 16 vCPUs (AMD EPYC).", "search for the precursor's poses on the undisturbed layer with the learned potential PET-MAD and D3(BJ) (134 atoms): 187 s on 16 vCPUs (Intel Xeon)."]}